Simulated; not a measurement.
{"formula": "CuInCr4Se8", "space_group": "F-43m", "property": "vacancy", "of": {"defect": "Cu vacancy", "charge": 0}, "method": {"name": "r²SCAN supercell, relaxed in a fixed cell", "program": "dft", "known_error": "In 25 pure metals the vacancy's energy was 0.3 eV from the measured one on average and up to 1.1 eV off, and five vacancies other than O's in compounds with a gap were 0.2 to 1.1 eV too low; no alloy or metallic compound was checked, and of magnetic compounds only two oxides, whose O vacancies were 0.3 and 0.9 eV too high."}, "notes": ["It is in a ferromagnetic supercell of 70 atoms that repeats every 10.6 Å.", "In the compound the chemical potential of Cu is at most its element's, and wherever it is lower, the vacancy costs less by as much.", "This functional tends to spread holes that may really be localised, with a distortion and a deep level, and no starting structure was made to localise a single one.", "Only the neutral defect was calculated, though in a crystal with a gap a charged one may cost less.", "The remaining notes are on the crystal's structure and ground state.", "r²SCAN can choose the wrong magnetic order, or give one to a crystal that really has none."], "caution": "The crystal's structure or ground state is in some doubt; see the notes after the results.", "values": {"formation_energy_with_its_atom_put_in_its_element_eV": 0.76, "the_same_with_no_atom_moved_eV": 0.83, "element_as": "fcc Cu (space group Fm-3m)", "change_of_net_moment_muB": -1.0}, "structure": {"cell": {"a": 10.637}, "sites": [["Cu", "4a", 0, 0, 0], ["In", "4c", 0.25, 0.25, 0.25], ["Cr", "16e", 0.6295, 0.6295, 0.6295], ["Se", "16e", 0.3892, 0.3892, 0.3892], ["Se", "16e", 0.8667, 0.8667, 0.8667]], "relaxed_in": "r²SCAN", "starting_structure": "a calculated one from the Materials Project"}, "ground_state": {"method": "r²SCAN", "program": "dft", "energy_above_hull_meV_per_atom": 0, "magnetic_order": "ferromagnetic"}, "notes_on_the_results": {"notes": ["Relaxing moves the nearest atoms: 4 Se by 0.05 Å outwards.", "The crystal's gap in r²SCAN is 0.13 eV, and the vacancy leaves 1.0 holes in the valence band or near it. Electrons or holes crowd the band of so small a cell, and an estimate of that, 0.04 eV, has been taken off the energy.", "A learned potential (PET-OMat) gave DFT its first guess, and found no other low minimum by pushing the atoms around this vacancy. A further starting structure for DFT had a new bond between two of the vacancy's anions. That gave no clearly lower form.", "The remaining notes are on the crystal's structure and ground state.", "The gap depends on the magnetic order: on the k-points of the final runs in r²SCAN, an order with opposed spins at +7.5 meV per Cr has a gap about 0.6 eV wider than the given order's.", "Calculated moments can open a gap as narrow as this crystal's in one that is really a metal, as r²SCAN's do in TaSe₂, though a real gap may also be wider."]}, "run_times": {"this_property": ["The learned potential PET-OMat, relaxations of a supercell with a vacancy (69 atoms, 1 defect position): 68 s on 16 vCPUs (AMD EPYC).", "r²SCAN relaxation in a fixed cell, 3 runs (3×3×3 k-mesh, spin-polarised): from 1.9 min (69 atoms, 4 steps) to 8.7 min (69 atoms, 9 steps) on 16 vCPUs (AMD EPYC), summing to 13 min.", "r²SCAN single point, 4 runs (69 atoms, spin-polarised): from 97 s to 3.5 min (both of those: 3×3×3 k-mesh) on 16 vCPUs (AMD EPYC), summing to 9.6 min.", "r²SCAN single point, 2 runs (14 atoms, spin-polarised): 46 s (135 k-points) and 71 s (225 k-points) on 4 vCPUs (AMD EPYC).", "Together these used 6.5 vCPU-hours.", "Its runs, timed or not, include those on the perfect crystal, but not any shared ones behind its element's energy."]}}